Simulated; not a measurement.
{"formula": "NbFeRuPt", "space_group": "Pmmm", "property": "Bader charges", "method": {"name": "r²SCAN, with Bader's analysis of the density", "program": "our DFT code", "known_error": "In our tests on over 100 crystals, our DFT code's and VASP's mean charges of an element differed by 0.01 e in the median, and by about 0.3 e at most, in perchlorates, where our DFT code's match a calculation with all the electrons."}, "notes": ["A Bader charge is not an oxidation state: in a salt it's usually smaller, and in an alloy it also counts how the atoms share the space.", "Our own script averages the atoms' charges, and gives any maximum of the density on a bond between two like atoms of a non-metal or metalloid to those atoms.", "Electrons between the atoms, as in an electride, count as an atom's unless the density has a maximum there.", "The values leave out spin–orbit coupling.", "The remaining notes are on the crystal's structure and ground state.", "r²SCAN puts the magnetic metals Cr, Fe and Co too low in energy beside many of their compounds, so one that has been made can seem unstable, most of all where that element is among its competing phases.", "r²SCAN can give a metal moments that are too large, or that the real one lacks, and can choose the wrong order."], "values": {"mean_charges_e": {"Nb": 1.38, "Fe": 0.39, "Ru": -0.54, "Pt": -1.23}, "mean_basin_volumes_Å3": {"Nb": 12.3, "Fe": 11.0, "Ru": 16.1, "Pt": 18.9}}, "structure": {"cell": {"a": 3.723, "b": 3.83, "c": 4.089}, "sites": [["Nb", "1a", 0, 0, 0], ["Fe", "1g", 0, 0.5, 0.5], ["Ru", "1f", 0.5, 0.5, 0], ["Pt", "1d", 0.5, 0, 0.5]], "relaxed_in": "r²SCAN", "starting_structure": "a calculated one from the Alexandria database"}, "ground_state": {"method": "r²SCAN", "program": "our DFT code", "energy_above_hull_meV_per_atom": 55, "magnetic_order": "ferromagnetic"}, "run_times": {"this_property": ["Our DFT code, r²SCAN single point with Bader charges (4 atoms, 3,640 k-points, spin-polarised): 41 s on 16 vCPUs (AMD EPYC)."]}}